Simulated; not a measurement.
{"formula": "CsGdCdSe3", "space_group": "Cmcm", "property": "relaxed structure and ground state", "method": {"name": "PBE0", "program": "dft", "in_general": "The crystal is relaxed with density functional theory in a plane-wave PAW code, using PBE0, a hybrid functional with a quarter of exact exchange, with spin. DFT starts from a learned potential's guess (PET-MAD or PET-OMat) where that lies near the starting structure, and from the starting structure too where the guess goes far. A few collinear magnetic orders are tried wherever a moment survives, and the relaxation keeps the starting symmetry unless such an order lowers it. All this is at 0 K, for perfectly ordered crystals, without zero-point energy, spin–orbit coupling, a Hubbard U or long-range dispersion forces. Here r²SCAN relaxes each crystal first and searches its magnetic orders. PBE0 then relaxes it again on a coarser k-mesh, and its energy is corrected to the usual mesh by the change that r²SCAN shows between the two. In HSE06, where we tested it, that leaves an error of about 2 meV per atom in an insulator, and up to 20 in a metal. Where both functionals give a crystal no moments and a gap of over 0.15 eV, and r²SCAN shows that the coarser mesh displaces its structure, that is corrected in the same way."}, "caution": "Some of these results are doubtful; see the notes after them.", "values": {"volume_Å3_per_atom": 32.87, "density_g_per_cm3": 5.38, "formation_energy_eV_per_atom": -1.553, "band_gap_eV": 3.75, "magnetic_order": "antiferromagnetic", "net_spin_moment_μB_per_formula_unit": 0.0, "largest_atomic_spin_moment_μB": 7.01}, "structure": {"cell": {"a": 4.324, "b": 16.183, "c": 11.275}, "sites": [["Cs", "4c", 0, 0.2575, 0.25], ["Gd", "4a", 0, 0, 0], ["Cd", "4c", 0, 0.5391, 0.25], ["Se", "4c", 0, 0.9404, 0.25], ["Se", "8f", 0, 0.3821, 0.5489]], "relaxed_in": "PBE0", "starting_structure": "a measured one from the Crystallography Open Database", "before_relaxation": {"space_group": "Cmcm", "cell": {"a": 4.278, "b": 15.832, "c": 11.155}, "sites": [["Cs", "4c", 0, 0.2577, 0.25], ["Gd", "4a", 0, 0, 0], ["Cd", "4c", 0, 0.5417, 0.25], ["Se", "4c", 0, 0.9404, 0.25], ["Se", "8f", 0, 0.3786, 0.5471]]}}, "measured": ["Measured at 153 K: a = 4.278 Å, b = 15.832 Å and c = 11.155 Å (Mitchell et al., Inorganic Chemistry, 2003; COD 4313792). The relaxed volume is 4.4% larger. In the measured cell, the relaxed fractional coordinates put every atom within 0.06 Å of its measured place."], "notes_on_the_results": {"notes": ["Relaxed CsGdCdSe₃: space group Cmcm, 12 atoms in the primitive cell, 32.87 Å³ per atom, 5.38 g/cm³", "Neighbours: Cs has 8 Se (2 at 3.66, 4 at 3.86 and 2 at 3.93 Å). Gd has 6 Se (4 at 2.94 and 2 at 2.98 Å) [GdSe₆ octahedron, angles 85 to 95°]. Cd has 4 Se (2 at 2.60 and 2 at 2.69 Å) [CdSe₄ tetrahedron, angles 107 to 121°]. Se1 has 2 Cd at 2.69 Å (107° apart), 2 Gd at 2.98 Å and 2 Cs at 3.66 Å. Se2 has 1 Cd at 2.60 Å, 2 Gd at 2.94 Å and 3 Cs (2 at 3.86 and 1 at 3.93 Å). The shortest Gd–Cd distance is 3.61 Å.", "Formation energy: −1.553 eV per atom, from bcc Cs (space group Im-3m), ferromagnetic hcp Gd (space group P6_3/mmc), hcp Cd (space group P6_3/mmc) and trigonal Se (space group P3_121).", "Magnetism: antiferromagnetic, with no net moment. Spins are opposed in all of the Gd–Gd pairs at 4.32 Å and in all at 5.64 Å. The spins form alternating (112) layers, 3.4 Å apart. The pairs that Se bridges at over 140° are Gd–Se–Gd at 5.64 Å (142°), all opposed. The moments within atomic spheres, whose radii are about 0.4 of each atom's shortest bond and so grow with it, are Gd ±7.01 μB. r²SCAN searched the magnetic orders from nine collinear starts, and its best with opposed spins was then relaxed in PBE0, as were parallel spins. In PBE0 it lies 1.1 meV per Gd below them. In r²SCAN itself, the best order with opposed spins lies 2.1 meV per Gd below parallel spins.", "r²SCAN had relaxed the crystal to 32.55 Å³ per atom.", "Band gap (PBE0): 3.75 eV on the run's own k-mesh. The search for edges between its points didn't find this state of the orbitals again, so the gap may be smaller."], "on_the_method": {"caveats": ["The search for edges between its points didn't find this state of the orbitals again, so the gap may be smaller."]}}, "run_times": {"this_calculation": ["r²SCAN single point, 15 runs (spin-polarised): from 11 s (12 atoms, 16 k-points) to 44 s (24 atoms, 10 k-points, light settings) on 4 vCPUs (AMD EPYC), summing to 6.0 min.", "r²SCAN single point, 5 runs (spin-polarised): from 10 s (12 atoms, 120 k-points) to 80 s (24 atoms, 72 k-points) on 16 vCPUs, summing to 2.6 min.", "r²SCAN relaxation (12 atoms, 24 k-points, spin-polarised, 5 steps): 12 s on 16 vCPUs (AMD EPYC).", "PBE0 single point (24 atoms, 8 k-points, spin-polarised): 61 s on 32 vCPUs (Intel Xeon).", "PBE0 single point (12 atoms, 16 k-points, spin-polarised): 34 s on 16 vCPUs (AMD EPYC).", "PBEsol+U single point, 2 runs (spin-polarised): 8 s (12 atoms, 10 k-points) and 13 s (24 atoms, 4 k-points) on 4 vCPUs (AMD EPYC).", "PBE0 single point (24 atoms, 8 k-points, spin-polarised): 13 min on 32 vCPUs (Intel Xeon).", "PBE0 single point (12 atoms, 16 k-points, spin-polarised): 3.4 min on 16 vCPUs (Intel Xeon).", "PBE0 relaxation (24 atoms, 8 k-points, spin-polarised, 4 steps): 2.8 min on 32 vCPUs (Intel Xeon).", "PBE0 relaxation (12 atoms, 16 k-points, spin-polarised, 4 steps): 2.0 min on 16 vCPUs (AMD EPYC).", "r²SCAN single point with band energies, 2 runs (24 atoms, 60 k-points, spin-polarised): 49 s (bands at 35 k-points) and 66 s (bands at 63 k-points) on 16 vCPUs (AMD EPYC).", "PBE0 single point with band energies (24 atoms, 8 k-points, bands at 3 k-points, spin-polarised): 64 s on 32 vCPUs (AMD EPYC).", "Together these used 13 vCPU-hours."]}}